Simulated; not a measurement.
{"formula": "VZn3", "space_group": "P4/mmm", "property": "Bader charges", "method": {"name": "r²SCAN, with Bader's analysis of the density", "program": "our DFT code", "known_error": "In our tests on over 100 crystals, our DFT code's and VASP's mean charges of an element differed by 0.01 e in the median, and by about 0.3 e at most, in perchlorates, where our DFT code's match a calculation with all the electrons."}, "notes": ["Sites are numbered by element in the order of the structure's list, and are given only where an element's atoms differ by 0.05 e or more.", "A Bader charge is not an oxidation state: in a salt it's usually smaller, and in an alloy it also counts how the atoms share the space.", "Our own script averages the atoms' charges, and gives any maximum of the density on a bond between two like atoms of a non-metal or metalloid to those atoms.", "Electrons between the atoms, as in an electride, count as an atom's unless the density has a maximum there.", "The remaining notes are on the crystal's structure and ground state.", "r²SCAN can give a metal moments that are too large, or that the real one lacks, and can choose the wrong order."], "structure": {"cell": {"a": 3.876, "c": 3.699}, "sites": [["V", "1a", 0, 0, 0], ["Zn", "1c", 0.5, 0.5, 0], ["Zn", "2e", 0, 0.5, 0.5]], "relaxed_in": "r²SCAN", "starting_structure": "a measured one from the Crystallography Open Database"}, "values": {"mean_charges_e": {"V": 0.86, "Zn": -0.29}, "charges_of_unlike_sites_e": {"Zn1": -0.24, "Zn2": -0.31}, "mean_basin_volumes_Å3": {"V": 11.7, "Zn": 14.6}}, "ground_state": {"method": "r²SCAN", "program": "our DFT code", "energy_above_hull_meV_per_atom": 0, "magnetic_order": "antiferromagnetic"}, "notes_on_the_results": {"notes": ["The remaining notes are on the crystal's structure and ground state.", "The crystal's relaxation began in space group Pm-3m with 4 atoms in the primitive cell, and didn't keep that symmetry."]}, "run_times": {"this_property": ["Our DFT code, r²SCAN single point with Bader charges (8 atoms, 3,456 k-points, spin-polarised): 18 s on 16 vCPUs (AMD EPYC)."]}}